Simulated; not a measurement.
{"formula": "HfZr2Pd9", "space_group": "P4/mmm", "property": "plasma frequency and Fermi velocity", "method": {"name": "r²SCAN", "program": "The DFT code and BoltzTraP2 26.3.1", "known_error": "In our tests on 28 metals, its plasma frequencies missed the measured ones by 13% in the median and were mostly too high, most of all in the magnets Fe and FeSn, at 1.7 and 2.6 times the measured."}, "notes": ["BoltzTraP2 interpolated the bands from 1734 irreducible k-points. The sums over the Fermi surface are at 300 K, without spin–orbit coupling. The plasma frequency is Drude's, unscreened. All electrons are taken to have one mean free path λ, which isn't calculated. Correlations that make electrons heavier are left out."], "structure": {"cell": {"a": 3.992, "c": 11.985}, "sites": [["Hf", "1a", 0, 0, 0], ["Zr", "2g", 0, 0, 0.3332], ["Pd", "1c", 0.5, 0.5, 0], ["Pd", "2e", 0, 0.5, 0.5], ["Pd", "2h", 0.5, 0.5, 0.3327], ["Pd", "4i", 0, 0.5, 0.1655]], "relaxed_in": "r²SCAN", "starting_structure": "a calculated one from the Alexandria database"}, "values": {"plasma_frequency_eV": 2.35, "rms_fermi_velocity_1e5_m_per_s": 3.54, "resistivity_times_mean_free_path_1e-16_ohm_m2": 41.2, "lowest_plasma_frequency_eV": 1.96, "highest_plasma_frequency_eV": 2.52, "resistivity_times_mean_free_path_along_best_axis_1e-16_ohm_m2": 39.5, "resistivity_times_mean_free_path_along_worst_axis_1e-16_ohm_m2": 45.1}, "ground_state": {"method": "r²SCAN", "program": "dft", "energy_above_hull_meV_per_atom": 24, "magnetic_order": "none"}, "notes_on_the_results": {"notes": ["The plasma frequency is 2.52 eV in the ab plane and 1.96 along c, with a root mean square of 2.35. On their own k-mesh, these sums have 0.27 states per eV and atom at the Fermi level.", "The resistivity times λ is 39.5 × 10⁻¹⁶ Ω m² in the ab plane and 45.1 along c, with a harmonic mean of 41.2."]}, "run_times": {"this_property": ["r²SCAN single point with band energies (12 atoms, 256 k-points, bands at 50 k-points): 57 s on 4 vCPUs (Intel Xeon).", "r²SCAN single point with band energies, 10 runs (12 atoms, 256 k-points): from 13 s (bands at 126 k-points) to 61 s (bands at 320 k-points) on 16 vCPUs, summing to 3.9 min.", "BoltzTraP2, band interpolation and Boltzmann transport, 5 runs (12 atoms): from 9 s (9 bands, 126 irreducible k-points) to 26 s (8 bands, 1,734 irreducible k-points) on 4 vCPUs (AMD EPYC), summing to 72 s.", "Together these used 70 vCPU-minutes."]}}